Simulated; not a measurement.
{"material": "Cu₃Au(111) on Nb₂O₅(111) (B-type pentoxide structure)", "family": "metal films on oxides and halides", "design": {"metal": "Cu3Au(111)", "substrate": "Nb2O5(111)"}, "interface": "Cu₃Au(111) on Nb₂O₅(111) (B-type pentoxide structure)", "metal_structure": "L1₂", "model": "A clean film on a clean face, at 0 K. It is strained to a common cell with at least six of its atoms to a layer, and never to a smaller one or a multiple of that, even where the two lattices match, so it usually meets the face at many different sites. The work of adhesion is the work to part them, or twice the metal's surface energy if that is less. The contact angle follows from it by the Young–Dupré equation.", "method": "r²SCAN+rVV10 with PAW at 450 eV, in the DFT code. The learned potential PET-MAD searched for the face's reconstruction and the film's placing, and DFT relaxed the lowest that it found, with the ceramic's lower half held and the film's outer layers rigid. There is no dipole correction. Each material's crystal and surface energy, and an insulator's band edges, were calculated once beforehand, and aren't among this design's timed runs.", "check_against_measurements": {"summary": "The work of adhesion was compared with published wetting, mostly read at second hand (Harding 1970, Ogino 1973, Li 1992, Gladkikh 2015, and others). Nearly all is of liquid drops, whose works were divided by 0.78, the median ratio of the liquids' measured tensions to the calculated surface energies. On 46 pairs, changes were 0.73 J/m² off, against 0.84 for predicting none, but changes of substrate alone were no better than predicting none, and Fe, Co and Ni on silica came out about 1 J/m² too low. So the least change is supported only for a change of metal. A single contact angle, fitted to all pairs, does better, at 0.60. Pairs that reacted in the laboratory were left out, though some are allowed here, such as Ti on MgO. The angle was not scored, and the height and the barrier are unchecked. Three pairs that were found later, on Y₂O₃ and BaTiO₃, were missed by 0.4 to 0.6 J/m², and leave those figures nearly as they are. Only 16 of the listed crystals were compared, so the rest are unchecked, as are films of Sb, Bi and compounds.", "properties": {"work of adhesion": {"bar": "missed, with an error in a change of 0.73 J/m² where at most 0.45 was allowed, and 73% of signs right where 80% were needed", "least_change_taken_as_resolved": "0.8 J/m²"}}, "failed": {"a work of adhesion's change between two substrates": "an error in a change of 0.68 J/m², against a bar of 0.45 and 0.60 for predicting no change"}}, "known_limit": "The work to part is the strained film's, while the metal's surface energy is the unstrained one. The contact angle, the cap on the work of adhesion and any interface energy therefore mix the two, and may be biased where the strain changes the film's area by over 5%, as it does in this cell. The size of that bias wasn't calculated.", "warnings": ["To fit the cell, the film is strained by over 7% in one direction, far more than a thick film would hold. The work to part is that strained film's, while the metal's surface energy, which sets the contact angle and caps the work of adhesion, is the unstrained one.", "A barrier below about 1 eV may be no barrier at all, since r²SCAN's Fermi level stops near its own conduction edge, which lies up to 0.8 eV below HSE06's.", "There is no Hubbard U, and no spin unless the metal is a magnet, so electrons that pass to the oxide's cations are poorly described.", "The film is perfectly ordered, and none of its elements is let gather at a face. Its contact angle is only formal."], "work_of_adhesion_J_per_m2": 0.84, "work_to_part_J_per_m2": 0.84, "work_to_part_before_sides_relax_J_per_m2": 1.21, "work_to_part_by_PET_MAD_J_per_m2": 0.6, "given_back_as_sides_relax_J_per_m2": {"film": 0.07, "ceramic": 0.31}, "contact_angle_degrees": 119, "metal_surface_energy_J_per_m2": 1.63, "ceramic_surface_energy_mean_of_both_faces_J_per_m2": 0.99, "first_layer_above_highest_ceramic_atom_angstrom": 1.85, "first_layer_to_nearest_ceramic_atom": {"Au–O": {"least_angstrom": 2.34, "mean_angstrom": 2.71, "film_atoms": 4, "film_atoms_near_the_least": 2, "near_means_within_angstrom": 0.35}, "Au–Nb": {"least_angstrom": 2.93, "mean_angstrom": 3.37, "film_atoms": 4, "film_atoms_near_the_least": 2, "near_means_within_angstrom": 0.35}, "Cu–O": {"least_angstrom": 1.91, "mean_angstrom": 2.46, "film_atoms": 12, "film_atoms_near_the_least": 5, "near_means_within_angstrom": 0.35}, "Cu–Nb": {"least_angstrom": 2.97, "mean_angstrom": 3.33, "film_atoms": 12, "film_atoms_near_the_least": 6, "near_means_within_angstrom": 0.35}}, "in_the_top_angstrom_of_a_cell_of_the_bare_face": "5 O and 2 Nb", "area_angstrom2": 100.8, "film_principal_strains": [0.0897, -0.0333], "angle_as_laid_between_film_shortest_in_plane_bond_and_face_shortest_repeat_degrees": 20.1, "k_mesh": [3, 3, 1], "electron_barrier_with_HSE06_edges_eV": 0.55, "ceramic_HSE06_gap_on_its_mesh_eV": 4.18, "barrier_range_over_the_middle_atoms_eV": 0.29, "barrier_definition": "The bulk's HSE06 conduction edge, lined up on the electrostatic potential at the slab's middle atoms, less the slab's r²SCAN+rVV10 Fermi level. The range is the span of those atoms' line-ups. That span is between single sites of a thin, relaxed slab, and isn't the mean's error. In 173 test designs the innermost atoms alone moved the mean by at most about 0.25 eV.", "bulk_HSE06_and_r2SCAN_edges_seconds_on_16_CPUs": 34, "crystals": ["Nb₂O₅ is indexed in C2/c, with a = 12.775 Å, b = 4.868 Å, c = 5.549 Å, β = 105.1°, as DFT relaxed it. It started from the Crystallography Open Database's entry 1528678, which PET-MAD relaxed first.", "Cu₃Au is indexed in Pm-3m, with a = 3.716 Å, as DFT relaxed it. It started from the Crystallography Open Database's entry 9013496, which PET-MAD relaxed first."], "structure_relaxed_by_PET_MAD": {"cell_angstrom": [[6.449, 7.371, 0.0], [-7.221, 7.371, 0.0], [0.0, 0.0, 28.624]], "elements": ["O", "O", "O", "O", "O", "O", "O", "O", "Nb", "Nb", "Nb", "Nb", "O", "O", "O", "O", "Nb", "Nb", "Nb", "Nb", "O", "O", "O", "O", "O", "O", "O", "O", "O", "O", "O", "O", "O", "O", "O", "O", "Nb", "Nb", "Nb", "Nb", "O", "O", "O", "O", "Nb", "Nb", "Nb", "Nb", "O", "O", "O", "O", "O", "O", "O", "O", "O", "O", "O", "O", "O", "O", "O", "O", "Nb", "Nb", "Nb", "Nb", "O", "O", "O", "O", "Nb", "Nb", "Nb", "Nb", "O", "O", "O", "O", "O", "O", "O", "O", "Cu", "Cu", "Cu", "Cu", "Cu", "Cu", "Cu", "Cu", "Cu", "Cu", "Cu", "Cu", "Au", "Au", "Au", "Au", "Cu", "Cu", "Cu", "Cu", "Cu", "Cu", "Cu", "Cu", "Cu", "Cu", "Cu", "Cu", "Au", "Au", "Au", "Au", "Cu", "Cu", "Cu", "Cu", "Cu", "Cu", "Cu", "Cu", "Cu", "Cu", "Cu", "Cu", "Au", "Au", "Au", "Au", "Cu", "Cu", "Cu", "Cu", "Cu", "Cu", "Cu", "Cu", "Cu", "Cu", "Cu", "Cu", "Au", "Au", "Au", "Au"], "positions_angstrom": [[-4.644, 8.405, 5.5], [2.191, 8.405, 5.5], [-0.003, 7.089, 5.932], [-6.838, 7.089, 5.932], [0.567, 2.934, 6.226], [0.181, 10.305, 6.226], [-2.774, 10.184, 6.386], [-2.388, 2.813, 6.386], [-4.763, 10.003, 6.434], [2.073, 10.003, 6.434], [2.106, 6.618, 6.453], [-4.729, 6.618, 6.453], [2.406, 4.895, 5.97], [-4.43, 4.895, 5.97], [-1.462, 12.39, 7.196], [-1.076, 5.018, 7.196], [-1.288, 10.582, 7.415], [-0.902, 3.211, 7.415], [5.808, 6.946, 7.417], [-1.027, 6.946, 7.417], [3.912, 7.046, 7.075], [-2.923, 7.046, 7.075], [1.11, 6.429, 7.998], [-5.725, 6.429, 7.998], [-4.891, 9.398, 8.12], [1.944, 9.398, 8.12], [-0.643, 8.69, 8.31], [-0.257, 1.318, 8.31], [0.539, 3.811, 9.027], [0.153, 11.182, 9.027], [-2.437, 10.53, 9.089], [-2.051, 3.158, 9.089], [-1.478, 13.545, 9.51], [-1.092, 6.174, 9.51], [2.858, 5.498, 9.834], [-3.977, 5.498, 9.834], [0.945, 5.501, 9.843], [0.559, 12.872, 9.843], [1.108, 1.869, 9.9], [0.722, 9.241, 9.9], [-5.772, 7.511, 10.266], [1.063, 7.511, 10.266], [-2.896, 8.11, 10.394], [3.94, 8.11, 10.394], [4.303, 6.37, 10.732], [-2.534, 6.372, 10.737], [-2.758, 10.123, 10.783], [-2.376, 2.743, 10.785], [-4.683, 10.108, 10.831], [2.151, 10.09, 10.85], [-0.763, 9.484, 11.138], [-0.385, 2.122, 11.131], [0.57, 5.077, 11.626], [0.204, 12.436, 11.611], [-2.361, 11.804, 11.666], [-1.982, 4.416, 11.701], [5.602, 6.927, 12.322], [-1.269, 6.928, 12.355], [2.954, 6.225, 12.378], [-3.85, 6.153, 12.417], [-2.848, 9.287, 12.904], [3.986, 9.209, 12.965], [-5.744, 8.72, 13.127], [1.096, 8.606, 13.248], [-0.878, 8.631, 13.227], [-0.488, 1.246, 13.202], [-0.932, 12.364, 13.224], [-0.566, 5.002, 13.24], [-0.695, 10.606, 13.65], [-0.351, 3.251, 13.667], [-4.635, 11.103, 14.439], [2.248, 11.06, 14.339], [-4.298, 9.274, 14.073], [2.541, 9.219, 14.162], [2.828, 5.701, 14.061], [-4.001, 5.69, 14.113], [0.815, 5.746, 14.388], [0.444, 13.085, 14.379], [-2.504, 12.67, 14.314], [-2.1, 5.329, 14.485], [-1.155, 8.139, 14.912], [5.826, 8.078, 14.89], [-3.946, 7.527, 14.789], [3.028, 7.407, 14.925], [3.499, 16.916, 16.914], [-5.116, 18.686, 16.738], [-0.096, 20.528, 16.604], [-1.44, 15.106, 16.764], [1.711, 18.568, 16.669], [0.272, 13.068, 16.645], [-1.873, 22.39, 16.77], [-3.308, 16.869, 16.901], [1.138, 16.129, 16.902], [-0.386, 10.581, 16.838], [-2.598, 19.701, 16.574], [-3.964, 14.322, 16.852], [-2.284, 12.289, 16.798], [2.75, 14.065, 16.968], [-5.841, 16.122, 16.806], [-0.822, 17.834, 16.778], [-0.675, 12.042, 18.871], [-2.796, 21.218, 18.875], [-4.311, 15.695, 18.956], [0.762, 17.586, 18.906], [-2.45, 13.91, 18.843], [2.599, 15.694, 18.958], [-6.045, 17.577, 18.912], [-1.01, 19.447, 18.789], [-3.132, 11.087, 18.906], [1.81, 12.832, 18.892], [-6.78, 14.687, 18.797], [-1.716, 16.593, 18.894], [0.083, 14.733, 18.832], [-1.304, 9.214, 18.885], [-3.477, 18.506, 18.86], [-4.942, 12.905, 18.782], [-3.386, 12.624, 20.978], [1.644, 14.467, 20.978], [-6.997, 16.309, 20.978], [-1.967, 18.152, 20.978], [-1.581, 10.781, 20.978], [-3.772, 19.995, 20.978], [-5.192, 14.467, 20.978], [-0.162, 16.309, 20.978], [-0.871, 13.545, 20.978], [4.159, 15.388, 20.978], [-4.482, 17.231, 20.978], [0.548, 19.074, 20.978], [2.354, 17.231, 20.979], [0.934, 11.702, 20.979], [-1.257, 20.916, 20.979], [-2.677, 15.388, 20.979], [3.794, 16.924, 23.124], [-4.847, 18.766, 23.124], [0.183, 20.609, 23.124], [-1.236, 15.081, 23.124], [1.988, 18.766, 23.124], [0.569, 13.238, 23.124], [-1.622, 22.452, 23.124], [-3.042, 16.924, 23.124], [1.278, 16.002, 23.124], [-0.141, 10.474, 23.124], [-2.332, 19.688, 23.124], [-3.752, 14.159, 23.124], [-1.946, 12.317, 23.124], [3.084, 14.159, 23.124], [-5.557, 16.002, 23.124], [-0.527, 17.845, 23.124]]}, "structure_relaxed_by_DFT": {"cell_angstrom": [[6.449, 7.371, 0.0], [-7.221, 7.371, 0.0], [0.0, 0.0, 28.624]], "elements": ["O", "O", "O", "O", "O", "O", "O", "O", "Nb", "Nb", "Nb", "Nb", "O", "O", "O", "O", "Nb", "Nb", "Nb", "Nb", "O", "O", "O", "O", "O", "O", "O", "O", "O", "O", "O", "O", "O", "O", "O", "O", "Nb", "Nb", "Nb", "Nb", "O", "O", "O", "O", "Nb", "Nb", "Nb", "Nb", "O", "O", "O", "O", "O", "O", "O", "O", "O", "O", "O", "O", "O", "O", "O", "O", "Nb", "Nb", "Nb", "Nb", "O", "O", "O", "O", "Nb", "Nb", "Nb", "Nb", "O", "O", "O", "O", "O", "O", "O", "O", "Cu", "Cu", "Cu", "Cu", "Cu", "Cu", "Cu", "Cu", "Cu", "Cu", "Cu", "Cu", "Au", "Au", "Au", "Au", "Cu", "Cu", "Cu", "Cu", "Cu", "Cu", "Cu", "Cu", "Cu", "Cu", "Cu", "Cu", "Au", "Au", "Au", "Au", "Cu", "Cu", "Cu", "Cu", "Cu", "Cu", "Cu", "Cu", "Cu", "Cu", "Cu", "Cu", "Au", "Au", "Au", "Au", "Cu", "Cu", "Cu", "Cu", "Cu", "Cu", "Cu", "Cu", "Cu", "Cu", "Cu", "Cu", "Au", "Au", "Au", "Au"], "positions_angstrom": [[-4.644, 8.405, 5.5], [2.191, 8.405, 5.5], [-0.003, 7.089, 5.932], [-6.838, 7.089, 5.932], [0.567, 2.934, 6.226], [0.181, 10.305, 6.226], [-2.774, 10.184, 6.386], [-2.388, 2.813, 6.386], [-4.763, 10.003, 6.434], [2.073, 10.003, 6.434], [2.106, 6.618, 6.453], [-4.729, 6.618, 6.453], [2.406, 4.895, 5.97], [-4.43, 4.895, 5.97], [-1.462, 12.39, 7.196], [-1.076, 5.018, 7.196], [-1.288, 10.582, 7.415], [-0.902, 3.211, 7.415], [5.808, 6.946, 7.417], [-1.027, 6.946, 7.417], [3.912, 7.046, 7.075], [-2.923, 7.046, 7.075], [1.11, 6.429, 7.998], [-5.725, 6.429, 7.998], [-4.891, 9.398, 8.12], [1.944, 9.398, 8.12], [-0.643, 8.69, 8.31], [-0.257, 1.318, 8.31], [0.539, 3.811, 9.027], [0.153, 11.182, 9.027], [-2.437, 10.53, 9.089], [-2.051, 3.158, 9.089], [-1.478, 13.545, 9.51], [-1.092, 6.174, 9.51], [2.858, 5.498, 9.834], [-3.977, 5.498, 9.834], [0.945, 5.501, 9.843], [0.559, 12.872, 9.843], [1.108, 1.869, 9.9], [0.722, 9.241, 9.9], [-5.772, 7.511, 10.266], [1.063, 7.511, 10.266], [-2.896, 8.11, 10.394], [3.94, 8.11, 10.394], [4.299, 6.379, 10.751], [-2.537, 6.379, 10.759], [-2.759, 10.124, 10.802], [-2.376, 2.748, 10.805], [-4.686, 10.105, 10.825], [2.148, 10.097, 10.838], [-0.757, 9.492, 11.106], [-0.375, 2.124, 11.1], [0.575, 5.088, 11.599], [0.198, 12.434, 11.583], [-2.364, 11.803, 11.639], [-1.968, 4.414, 11.666], [5.61, 6.92, 12.286], [-1.258, 6.924, 12.332], [2.966, 6.267, 12.341], [-3.835, 6.161, 12.361], [-2.823, 9.297, 12.87], [4.01, 9.24, 12.899], [-5.753, 8.695, 13.181], [1.082, 8.606, 13.268], [-0.872, 8.632, 13.24], [-0.476, 1.244, 13.201], [-0.95, 12.375, 13.229], [-0.578, 5.009, 13.259], [-0.691, 10.615, 13.634], [-0.337, 3.251, 13.642], [-4.654, 11.144, 14.258], [2.235, 11.084, 14.297], [-4.28, 9.317, 14.088], [2.558, 9.26, 14.142], [2.804, 5.736, 14.033], [-4.021, 5.716, 14.078], [0.798, 5.791, 14.349], [0.439, 13.126, 14.294], [-2.507, 12.69, 14.279], [-2.093, 5.318, 14.43], [-1.185, 8.148, 14.904], [5.77, 8.05, 14.854], [-3.886, 7.501, 14.729], [3.057, 7.428, 14.87], [3.498, 16.926, 16.813], [-5.123, 18.697, 16.7], [-0.079, 20.531, 16.598], [-1.46, 15.12, 16.736], [1.706, 18.59, 16.66], [0.253, 13.062, 16.704], [-1.882, 22.323, 16.753], [-3.327, 16.887, 16.834], [1.144, 16.172, 16.827], [-0.37, 10.61, 16.806], [-2.591, 19.732, 16.589], [-3.972, 14.324, 16.8], [-2.298, 12.281, 16.746], [2.711, 14.062, 16.918], [-5.86, 16.119, 16.765], [-0.827, 17.856, 16.736], [-0.711, 12.042, 18.84], [-2.817, 21.232, 18.824], [-4.308, 15.699, 18.885], [0.727, 17.582, 18.862], [-2.442, 13.925, 18.778], [2.606, 15.719, 18.882], [-6.057, 17.577, 18.862], [-1.02, 19.468, 18.749], [-3.147, 11.075, 18.846], [1.793, 12.824, 18.835], [-6.772, 14.709, 18.754], [-1.751, 16.584, 18.82], [0.103, 14.776, 18.765], [-1.323, 9.22, 18.803], [-3.489, 18.509, 18.807], [-4.938, 12.907, 18.73], [-3.407, 12.634, 20.904], [1.623, 14.477, 20.904], [-7.018, 16.32, 20.904], [-1.988, 18.162, 20.904], [-1.602, 10.791, 20.904], [-3.793, 20.005, 20.904], [-5.212, 14.477, 20.904], [-0.182, 16.32, 20.904], [-0.892, 13.555, 20.904], [4.138, 15.398, 20.904], [-4.502, 17.241, 20.904], [0.528, 19.084, 20.904], [2.333, 17.241, 20.904], [0.914, 11.712, 20.904], [-1.278, 20.927, 20.904], [-2.697, 15.398, 20.904], [3.773, 16.934, 23.049], [-4.868, 18.777, 23.049], [0.162, 20.62, 23.049], [-1.257, 15.091, 23.049], [1.968, 18.777, 23.049], [0.548, 13.248, 23.049], [-1.643, 22.462, 23.049], [-3.062, 16.934, 23.049], [1.258, 16.012, 23.049], [-0.161, 10.484, 23.049], [-2.353, 19.698, 23.049], [-3.772, 14.17, 23.049], [-1.967, 12.327, 23.049], [3.063, 14.17, 23.049], [-5.577, 16.012, 23.049], [-0.547, 17.855, 23.049]]}, "run_times": ["search of a film's placings with PET-MAD (148 atoms): 212 s on 16 vCPUs (AMD EPYC).", "r²SCAN+rVV10 relaxation of a slab, 5 runs (64 to 148 atoms): 72 to 823 s each on 16 vCPUs (AMD EPYC).", "r²SCAN+rVV10 levels of a slab (148 atoms): 236 s on 16 vCPUs (AMD EPYC)."]}